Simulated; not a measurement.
{"formula": "Ag5Zn2", "space_group": "C2/c", "property": "optical response and colour of a metal", "method": {"name": "r²SCAN", "program": "dft", "known_error": "In our tests on 21 metals, its reflectance near 633 nm missed the measured one by 4 percentage points in the median, but by 19 to 28 in copper, TiN and AuAl₂, and in an earlier test by 38 in VN."}, "notes": ["The spectrum is that of independent particles, without local fields or spin–orbit coupling. The free electrons' damping isn't calculated, but taken as 0.1 eV. The transitions between bands are smeared by 0.1 eV, and their lifetimes, which would smooth peaks and dips, are left out.", "A reflectance is a flat surface's at normal incidence, and the colour is that of its mirror reflection in daylight. They and ε are means over polarisations. The film is free-standing and has that mean ε, and the sunlight is AM1.5G. The sphere is far smaller than the wavelength, and a value for a range is a mean over photon energy.", "r²SCAN puts the filled d bands of Ag too high, so any transitions from them begin too low, in a true metal by some tenths of an eV.", "The lowest plasmon is taken as the first energy at which ε₁ rises through zero with an ε₂ under 2, or under 5 if that zero is sharp. The strongest peak of energy loss can lie far higher."], "structure": {"cell": {"a": 12.714, "b": 4.857, "c": 7.422, "beta": 93.94}, "sites": [["Ag", "4e", 0, 0.1898, 0.25], ["Ag", "8f", 0.1348, 0.1776, 0.9618], ["Ag", "8f", 0.2164, 0.332, 0.3219], ["Zn", "8f", 0.074, 0.3234, 0.6068]], "relaxed_in": "r²SCAN", "starting_structure": "a calculated one from the Alexandria database"}, "values": {"unscreened_plasma_energy_of_free_electrons_eV": 7.71, "least_unscreened_plasma_energy_over_polarisations_eV": 6.63, "polarisation_of_plasmon_and_onset": "in the direction in which the crystal conducts best", "lowest_plasmon_eV": 7.46, "interband_onset_eV": null, "reflectance_percent": {"450 nm": 79, "550 nm": 90, "633 nm": 92, "650 nm": 92}, "permittivity_at_633_nm": {"ε1": -23, "ε2": 5.7}, "interband_ε2": {"0.5 eV": 68, "0.75 eV": 54, "1 eV": 38, "1.25 eV": 24, "1.5 eV": 15, "2 eV": 4.5, "3 eV": 3.4, "5 eV": 3.9}, "plasmonic_quality_−ε1/ε2_at_633_nm": 4.1, "colour_CIELAB": {"L*": 96, "a*": -1, "b*": 7, "C*": 7}, "sunlight_absorbed_by_an_opaque_piece_percent": 13, "daylight_through_a_10_nm_film_percent": 40, "width_of_hyperbolic_range_eV": 0.0, "absorption_of_a_small_sphere_in_water_um2_per_um3": {"400 to 700 nm": 20, "700 to 1350 nm": 1.2}, "mean_interband_ε2_from_800_to_2500_nm": 38}, "ground_state": {"method": "r²SCAN", "program": "dft", "energy_above_hull_meV_per_atom": 18, "magnetic_order": "none"}, "notes_on_the_results": {"notes": ["The free electrons' plasma energy is 7.71 eV (8.6 at 42° from a, 7.8 along b and 6.6 at 38° from c). The plasmon is given for light polarised in the direction in which the crystal conducts best. With the transitions between bands, the lowest plasmon lies at 7.46 eV, where that polarisation's ε₁ rises through zero and ε₂, with the free electrons' part, is 2.0.", "Up to 8 eV, the mean ε₂ of the transitions between bands has a local peak of 4.3 at 4.4 eV. For light polarised in the direction in which the crystal conducts best, the ε₂ of the transitions between bands is already over 1 at 0.3 eV, the lowest energy that is looked at, so no onset is given. A clear window, in which it stays under 1 just above the plasmon, is looked for only where the plasmon lies under 5 eV.", "At 633 nm, depending on the polarisation, the reflectance runs from 90 to 94%, a contrast of 4 points.", "Between 0.5 and 5 eV, a small sphere of it in water absorbs with its most prominent peak at 3.62 eV, where its cross-section for each volume is 118 μm² per μm³ and ε is −3.2 + 2.6i for the polarisation that absorbs most. The sphere's plasmon needs ε₁ near −3.5 and a small ε₂.", "From 7.31 eV to 7.45 eV, ε₁ is negative for one polarisation and positive for another. But to count as hyperbolic it has to be larger in size than ε₂ in both, and no such range is 0.05 eV wide. Within that stretch it comes nearest at 7.38 eV, where ε is −0.07 + 2.0i at 37° from a and 0.08 + 2.0i at 33° from c."]}, "run_times": {"this_property": ["r²SCAN single point with independent-particle optics (14 atoms, 288 k-points, 144-point k-mesh for the optics, 191 bands, k·p interpolation between the k-points): 71 s on 16 vCPUs (Intel Xeon)."]}}